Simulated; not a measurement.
{"formula": "Mg6NiIn2", "space_group": "P-62m", "property": "orbital make-up of the electronic states", "method": {"name": "r²SCAN, with Löwdin's projections of the states", "program": "our DFT code", "known_error": "In our tests on 61 crystals, our DFT code and VASP agreed within 0.05 eV on a centre and 1 point on a share nine times in ten, but another choice of orbitals often changes a share by 10 to 60% of itself, and typically moves a centre by 0.1 eV, or by 0.3 for an early metal's d and 0.7 for a metal's p."}, "notes": ["Our DFT code projects the states on free atoms' orbitals, made orthogonal by Löwdin's method, and our own script averages over energy, so counts and shares are approximate.", "A shell's centre is the mean energy of the middle 80% of its filled states, over all its element's atoms, and its marks are the means around their 10% and 90% points. Its count includes its share of the bonds, so a formally empty shell has one too.", "Energies are from the Fermi level, and states are counted down to −12 eV, or −17 for In 5s and In 5p. A shell may have gaps between its marks, so its centre is a mean and needn't be a level. Weight in a distant band can pull a mark far out, and the centre too.", "Densities of states are of both spins, and are converged to about 5%, except beside narrow peaks and in dips. Those at the Fermi level are averaged over about 0.1 eV, so beside a steep edge they take in its tail.", "These states are calculated without spin–orbit coupling, which would split In 5p."], "caution": "Some of these results are doubtful; see the notes after them.", "structure": {"cell": {"a": 8.002, "c": 3.343}, "sites": [["Mg", "3f", 0.3631, 0, 0], ["Mg", "3g", 0.7521, 0, 0.5], ["Ni", "1a", 0, 0, 0], ["In", "2d", "1/3", "2/3", 0.5]], "relaxed_in": "r²SCAN", "starting_structure": "a calculated one from the Alexandria database"}, "values": {"filled_shells": {"Ni 3d": {"electrons_per_atom": 9.2, "centre_eV": -1.54, "lower_mark_eV": -2.2, "upper_mark_eV": -0.9}, "In 5s": {"electrons_per_atom": 1.6, "centre_eV": -5.56, "lower_mark_eV": -8.0, "upper_mark_eV": -1.7}, "In 5p": {"electrons_per_atom": 3.3, "centre_eV": -2.55, "lower_mark_eV": -5.7, "upper_mark_eV": -0.5}}, "states_at_the_fermi_level_per_eV_per_atom": 0.38, "mean_states_per_eV_per_atom_in_ranges_from_the_fermi_level": {"−1.5 to 0 eV": 0.63, "−0.3 to 0 eV": 0.36, "0 to 0.3 eV": 0.35, "0 to 1.5 eV": 0.33}, "shares_at_the_fermi_level_percent": {"In 5p": 39, "Ni 3d": 12, "In 5s": 4, "the rest": 46}, "states_at_the_fermi_level_per_eV_per_atom_of_its_element": {"Ni 3d": 0.39, "In 5s": 0.063, "In 5p": 0.67}}, "ground_state": {"method": "r²SCAN", "program": "our DFT code", "energy_above_hull_meV_per_atom": 6, "magnetic_order": "none"}, "notes_on_the_results": {"notes": ["Within 1.5 eV of the Fermi level the density of states, per eV and atom and averaged over about 0.1 eV, is highest (1.68) at the lower end of that range. Within 1.5 eV of the Fermi level it is lowest (0.28) at +1.25 eV.", "The rest of the states lies in shells that aren't named, such as most elements' outer s, or in no orbital, as between the atoms. At the Fermi level it is so large that the named shells are a poor description. Most metals' empty p shells aren't projected on, so their neighbours' counts and shares take in part of that weight."]}, "run_times": {"this_property": ["Our DFT code, r²SCAN single point with density of states (9 atoms, 275 k-points, 2,000-point k-mesh for the density of states): 25 s on 16 vCPUs (AMD EPYC)."]}}